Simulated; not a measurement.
{"formula": "Li2Ga2GeS6", "space_group": "Fdd2", "property": "electronic permittivity and Born charges", "method": {"name": "HSE06 perturbation theory, with the ions held, on the structure from r²SCAN", "program": "dft", "known_error": "In our tests of HSE06 on 19 crystals without moments, the electronic permittivity was typically 2% from the measured one, and at worst 35% too low."}, "notes": ["The indices and the reflectance, at normal incidence, hold well below the gap and above the vibrations, and the polarisability is by Clausius and Mossotti's relation. A single permittivity is a mean over directions, and the single index and the reflectance follow from the mean electronic permittivity. The principal indices are listed lowest first, and the birefringence is their spread.", "Tensors have x along a and y in the plane of a and b, and a Born tensor is that of the atom at its site's listed position, with a row for each direction of the field. An element's sites are numbered in the structure's order.", "The structure's stability wasn't tested in HSE06.", "The remaining notes are on the crystal's structure and ground state.", "The gap in r²SCAN is typically 20 to 30% too narrow, by our tests."], "caution": "Some of these results are doubtful; see the notes after them.", "structure": {"cell": {"a": 12.245, "b": 22.861, "c": 6.861}, "sites": [["Li", "16b", 0.0824, 0.2035, 0], ["Ga", "16b", 0.1108, 0.1161, 0.5563], ["Ge", "8a", 0, 0, 0.2645], ["S", "16b", 0.0574, 0.427, 0.5796], ["S", "16b", 0.067, 0.3685, 0.1062], ["S", "16b", 0.1022, 0.2735, 0.692]], "relaxed_in": "r²SCAN", "starting_structure": "a calculated one from the Materials Project"}, "values": {"electronic_permittivity": 4.49, "refractive_index": 2.12, "principal_refractive_indices": [2.077, 2.138, 2.144], "birefringence": 0.068, "reflectance_below_the_gap": 0.129, "electronic_polarisability_Å3_per_formula_unit": 30.8, "electronic_permittivity_tensor": [[4.57, 0, 0], [0, 4.6, 0], [0, 0, 4.31]], "born_charges_e": [{"site": "Li", "mean": 1.28, "tensor": [[1.21, -0.16, -0.28], [-0.04, 1.16, -0.07], [-0.03, -0.09, 1.46]]}, {"site": "Ga", "mean": 2.47, "tensor": [[2.6, 0.54, 0.36], [0.22, 2.78, -0.15], [0.39, 0.32, 2.03]]}, {"site": "Ge", "mean": 2.73, "tensor": [[2.81, -0.47, 0], [0.51, 3.19, 0], [0, 0, 2.19]]}, {"site": "S1", "mean": -1.67, "tensor": [[-1.41, 0.57, 0.08], [0.48, -2.08, 0.05], [0.23, -0.13, -1.51]]}, {"site": "S2", "mean": -1.73, "tensor": [[-2.13, -0.07, 0.51], [-0.02, -1.36, -0.13], [0.46, -0.1, -1.71]]}, {"site": "S3", "mean": -1.71, "tensor": [[-1.68, 0.26, 0.36], [0.35, -2.08, -0.35], [0.33, -0.45, -1.37]]}]}, "ground_state": {"method": "r²SCAN", "program": "dft", "energy_above_hull_meV_per_atom": 33, "magnetic_order": "none"}, "notes_on_the_results": {"notes": ["Those differ slightly, which adds to the error of any difference between the runs, and can by itself fail a check.", "The field's k-mesh was a little too coarse. So HSE06's response is corrected by two thirds of the change that r²SCAN shows from that mesh to a converged one, since HSE06's electronic permittivity changed by about that share in our tests. Uncorrected, the mean electronic permittivity is 4.40."]}, "run_times": {"this_property": ["HSE06 single point (22 atoms, 9 k-points): 17 s on 16 vCPUs (AMD EPYC).", "HSE06 DFPT permittivity and Born charges with their ground state (22 atoms, 9 k-points): 12 min on 32 vCPUs (AMD EPYC).", "r²SCAN DFPT permittivity and Born charges with their ground state (22 atoms, 9 k-points): 68 s on 16 vCPUs (AMD EPYC).", "r²SCAN DFPT permittivity and Born charges with their ground state (22 atoms, 20 k-points, further k-points of its own for the field's response): 24 s on 16 vCPUs (AMD EPYC).", "Together these used 6.8 vCPU-hours."]}}